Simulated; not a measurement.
{"formula": "La2ZnIrO6", "space_group": "P2_1/c", "property": "phonon spectrum", "method": {"name": "harmonic phonons by finite displacements in r²SCAN", "program": "The DFT code for the forces and phonopy 4.13 for the interpolation, with our own scripts for the force constants and sums", "known_error": "In our tests of r²SCAN on magnetic insulators, mostly with a U, the highest optical frequency at Γ, without any longitudinal shift, was typically 1% from the measured one and at worst 35% (17 crystals), and the entropy, which lacks the spins' part, up to 22% too low (4)."}, "notes": ["The force constants are from frozen waves at 8 distinct wavevectors, on a superlattice that is at least 11 Å across.", "The k-mesh stands for a supercell 45 Å across, and not the 48 or more that we aim at in a metal, to keep within our limits on one calculation's memory and time.", "The sums over the modes are given whether or not the crystal survives to each temperature, and leave out anharmonicity, thermal expansion and the spins' part.", "An instability between the calculated wavevectors could be missed, as could a weak one to a uniform strain.", "The Debye temperature is that of a Debye spectrum with the same mean frequency, and can lie far from the usual one, which rests on the sound waves.", "The dispersion's lines are in the reciprocal axes of the conventional cell, and run from Γ up to the wave that doubles the primitive cell. A point with * is interpolated, which is least sure for the lowest branches, and can make a real mode imaginary. Without the LO–TO splitting, its longitudinal modes may be too low at ζ = 0, and any interpolated point is less sure.", "Wavevectors q are in the reciprocal axes of the conventional cell.", "The values leave out spin–orbit coupling.", "The remaining notes are on the crystal's structure and ground state.", "The magnetic orders were compared without spin–orbit coupling, which is strong on Ir, and can change which is lowest.", "r²SCAN can choose the wrong magnetic order, or give one to a crystal that really has none."], "caution": "Some of these results are doubtful; see the notes after them.", "structure": {"cell": {"a": 5.59, "b": 5.723, "c": 9.631, "beta": 125.12}, "sites": [["La", "4e", 0.2348, 0.0523, 0.7487], ["Zn", "2a", 0, 0, 0], ["Ir", "2d", 0.5, 0, 0.5], ["O", "4e", 0.1552, 0.2052, 0.4516], ["O", "4e", 0.2588, 0.7132, 0.4543], ["O", "4e", 0.3427, 0.0193, 0.2542]], "relaxed_in": "r²SCAN", "starting_structure": "a calculated one from the Materials Project"}, "values": {"has_imaginary_modes": false, "highest_frequency_cm-1": 666, "optical_frequencies_at_gamma_cm-1": [73, 87, 90, 106, 112, 119, 120, 131, 133, 137, 137, 138, 143, 144, 150, 183, 183, 187, 197, 199, 199, 207, 214, 222, 237, 257, 258, 274, 283, 291, 294, 314, 314, 315, 343, 351, 361, 362, 364, 374, 381, 383, 424, 427, 429, 513, 518, 522, 529, 534, 534, 535, 548, 557, 576, 630, 666], "frequencies_at_zone_boundary_cm-1": {"q = (0, 0, 1/2)": [49, 49, 59, 59, 103, 103, 108, 108, 114, 114, 130, 130, 131, 131, 134, 134, 158, 158, 181, 181, 189, 189, 202, 202, 209, 209, 221, 221, 260, 260, 276, 276, 301, 301, 308, 308, 332, 332, 355, 355, 367, 367, 386, 386, 417, 417, 424, 424, 498, 498, 520, 520, 534, 534, 538, 538, 588, 588, 653, 653], "q = (1/2, 1/2, 0)": [56, 56, 74, 74, 89, 89, 92, 92, 110, 110, 117, 117, 130, 130, 140, 140, 164, 164, 178, 178, 186, 186, 196, 196, 209, 209, 212, 212, 255, 255, 285, 285, 306, 306, 309, 309, 328, 328, 362, 362, 363, 363, 376, 376, 414, 414, 438, 438, 514, 514, 519, 519, 539, 539, 548, 548, 586, 586, 638, 638], "q = (1/2, 1/2, 1/2)": [59, 59, 71, 71, 91, 91, 99, 99, 107, 107, 118, 118, 130, 130, 141, 141, 145, 145, 177, 177, 184, 184, 207, 207, 207, 207, 222, 222, 265, 265, 274, 274, 314, 314, 317, 317, 323, 323, 350, 350, 360, 360, 381, 381, 421, 421, 435, 435, 519, 519, 526, 526, 540, 540, 548, 548, 568, 568, 639, 639], "q = (1/2, 0, 1/2)": [66, 66, 71, 71, 86, 86, 104, 104, 112, 112, 127, 127, 130, 130, 142, 142, 154, 154, 184, 184, 186, 186, 197, 197, 210, 210, 216, 216, 253, 253, 278, 278, 304, 304, 310, 310, 325, 325, 341, 341, 369, 369, 385, 385, 422, 422, 432, 432, 482, 482, 523, 523, 552, 552, 559, 559, 574, 574, 648, 648], "q = (0, 1/2, 0)": [69, 69, 75, 75, 92, 92, 100, 100, 113, 113, 120, 120, 121, 121, 147, 147, 149, 149, 179, 179, 196, 196, 198, 198, 208, 208, 225, 225, 257, 257, 267, 267, 292, 292, 318, 318, 341, 341, 359, 359, 365, 365, 383, 383, 411, 411, 435, 435, 483, 483, 515, 515, 552, 552, 561, 561, 573, 573, 652, 652], "q = (0, 1/2, 1/2)": [72, 72, 72, 72, 84, 84, 91, 91, 109, 109, 122, 122, 141, 141, 156, 156, 163, 163, 173, 173, 187, 187, 195, 195, 201, 201, 226, 226, 252, 252, 274, 274, 294, 294, 321, 321, 335, 335, 359, 359, 360, 360, 385, 385, 420, 420, 431, 431, 480, 480, 492, 492, 550, 550, 566, 566, 594, 594, 653, 653], "q = (1/2, 0, 0)": [73, 77, 79, 83, 88, 88, 94, 98, 104, 107, 114, 114, 142, 145, 152, 161, 162, 165, 165, 179, 181, 182, 184, 188, 202, 215, 222, 222, 256, 273, 278, 280, 283, 284, 312, 316, 321, 326, 345, 361, 368, 369, 382, 382, 416, 425, 425, 432, 473, 479, 504, 512, 547, 552, 563, 570, 588, 598, 648, 649]}, "dispersion_cm-1": {"(ζ, 0, 0)": {"ζ = 0": [0, 0, 0, 73, 87, 90, 106, 112, 119, 120, 131, 133, 137, 137, 138, 143, 144, 150, 183, 183, 187, 197, 199, 199, 207, 214, 222, 237, 257, 258, 274, 283, 291, 294, 314, 314, 315, 343, 351, 361, 362, 364, 374, 381, 383, 424, 427, 429, 513, 518, 522, 529, 534, 534, 535, 548, 557, 576, 630, 666], "ζ = 1/4*": [48, 50, 74, 78, 88, 90, 101, 108, 110, 114, 122, 127, 129, 137, 140, 140, 151, 155, 181, 187, 188, 192, 196, 198, 200, 216, 219, 227, 255, 257, 279, 281, 293, 297, 306, 306, 323, 336, 354, 355, 367, 368, 371, 381, 415, 419, 426, 429, 489, 492, 507, 524, 544, 546, 549, 564, 578, 579, 642, 657], "ζ = 1/2": [73, 77, 79, 83, 88, 88, 94, 98, 104, 107, 114, 114, 142, 145, 152, 161, 162, 165, 165, 179, 181, 182, 184, 188, 202, 215, 222, 222, 256, 273, 278, 280, 283, 284, 312, 316, 321, 326, 345, 361, 368, 369, 382, 382, 416, 425, 425, 432, 473, 479, 504, 512, 547, 552, 563, 570, 588, 598, 648, 649]}, "(0, ζ, 0)": {"ζ = 0": [0, 0, 0, 73, 87, 90, 106, 112, 119, 120, 131, 133, 137, 137, 138, 143, 144, 150, 183, 183, 187, 197, 199, 199, 207, 214, 222, 237, 257, 258, 274, 283, 291, 294, 314, 314, 315, 343, 351, 361, 362, 364, 374, 381, 383, 424, 427, 429, 513, 518, 522, 529, 534, 534, 535, 548, 557, 576, 630, 666], "ζ = 1/4*": [37, 41, 59, 77, 89, 97, 104, 106, 117, 120, 123, 127, 131, 132, 135, 142, 142, 153, 181, 189, 192, 195, 196, 200, 210, 210, 218, 233, 257, 259, 267, 283, 291, 293, 299, 317, 340, 346, 357, 360, 364, 365, 369, 385, 385, 422, 432, 437, 492, 500, 509, 522, 541, 542, 557, 558, 571, 571, 639, 662], "ζ = 1/2": [69, 69, 75, 75, 92, 92, 100, 100, 113, 113, 120, 120, 121, 121, 147, 147, 149, 149, 179, 179, 196, 196, 198, 198, 208, 208, 225, 225, 257, 257, 267, 267, 292, 292, 318, 318, 341, 341, 359, 359, 365, 365, 383, 383, 411, 411, 435, 435, 483, 483, 515, 515, 552, 552, 561, 561, 573, 573, 652, 652]}, "(0, 0, ζ)": {"ζ = 0": [0, 0, 0, 73, 87, 90, 106, 112, 119, 120, 131, 133, 137, 137, 138, 143, 144, 150, 183, 183, 187, 197, 199, 199, 207, 214, 222, 237, 257, 258, 274, 283, 291, 294, 314, 314, 315, 343, 351, 361, 362, 364, 374, 381, 383, 424, 427, 429, 513, 518, 522, 529, 534, 534, 535, 548, 557, 576, 630, 666], "ζ = 1/4*": [25, 30, 59, 70, 78, 91, 106, 114, 121, 124, 125, 129, 133, 137, 141, 142, 149, 150, 181, 185, 188, 192, 199, 202, 205, 216, 219, 230, 257, 263, 275, 277, 295, 298, 308, 313, 324, 343, 347, 360, 364, 368, 381, 384, 391, 422, 425, 430, 501, 516, 519, 523, 534, 535, 535, 540, 572, 584, 640, 663], "ζ = 1/2": [49, 49, 59, 59, 103, 103, 108, 108, 114, 114, 130, 130, 131, 131, 134, 134, 158, 158, 181, 181, 189, 189, 202, 202, 209, 209, 221, 221, 260, 260, 276, 276, 301, 301, 308, 308, 332, 332, 355, 355, 367, 367, 386, 386, 417, 417, 424, 424, 498, 498, 520, 520, 534, 534, 538, 538, 588, 588, 653, 653]}}, "density_of_states": {"bin_width_cm-1": 40, "percent_of_modes": [0, 6, 12, 12, 9, 8, 5, 8, 6, 7, 6, 0, 6, 6, 5, 0, 3]}, "mean_frequency_cm-1": 291, "mean_frequency_by_element_cm-1": {"La": 124, "Zn": 178, "Ir": 184, "O": 384}, "debye_temperature_of_the_mean_frequency_K": 559, "widest_gap_cm-1": 33, "branch_groups": [{"branches": 28, "range_cm-1": [0, 237], "kinetic_energy_percent": {"La": 41, "O": 21, "Zn": 21, "Ir": 17}}, {"branches": 20, "range_cm-1": [243, 440], "kinetic_energy_percent": {"O": 94}}, {"branches": 10, "range_cm-1": [473, 598], "kinetic_energy_percent": {"O": 95}}, {"branches": 2, "range_cm-1": [630, 666], "kinetic_energy_percent": {"O": 97}}], "zero_point_energy_meV_per_atom": 54.2, "vibrational_free_energy_meV_per_atom": {"50 K": 54, "100 K": 52, "200 K": 40, "298 K": 19, "600 K": -82, "1000 K": -273}, "vibrational_entropy_J_per_K_mol_atoms": {"50 K": 1.9, "100 K": 6.7, "200 K": 16.1, "298 K": 23.7, "600 K": 39.4, "1000 K": 51.7}, "isochoric_heat_capacity_J_per_K_mol_atoms": {"50 K": 4.1, "100 K": 10.0, "200 K": 17.3, "298 K": 20.6, "600 K": 23.7, "1000 K": 24.5}, "isochoric_specific_heat_at_298_K_J_per_g_K": 0.327, "mean_on_site_force_constant_N_per_m": {"La": 158, "Zn": 134, "Ir": 571, "O": 158}, "rms_displacement_along_one_axis_at_298_K_Å": {"La": 0.078, "Zn": 0.076, "Ir": 0.057, "O": 0.088}, "rms_displacement_along_one_axis_at_0_K_Å": {"La": 0.034, "Zn": 0.041, "Ir": 0.026, "O": 0.058}, "rms_displacement_by_axis_at_298_K_Å": {"La": {"a": 0.079, "b": 0.079, "c": 0.076}, "Zn": {"a": 0.079, "b": 0.077, "c": 0.074}, "Ir": {"a": 0.057, "b": 0.058, "c": 0.058}, "O": {"a": 0.086, "b": 0.091, "c": 0.087}}}, "ground_state": {"method": "r²SCAN", "program": "dft", "energy_above_hull_meV_per_atom": 12, "magnetic_order": "ferromagnetic", "kind_of_order_is_decided_in_this_method": false}, "notes_on_the_results": {"notes": ["With so small a gap the electrons are smeared by 0.15 eV, as a metal's are, which can put some of them across it.", "The band gap in r²SCAN is too small for Born charges, so the LO–TO splitting is left out near Γ, and the top of each band of modes may be too low. So may the highest frequency, and any gap between the bands may be too wide or not be real.", "The zone's boundary is listed only where a wave doubles the cell. The softest mode there has 52% of its kinetic energy on La, 25% on Ir and 13% on O, and moves the atoms mostly along a. La moves furthest.", "The forces are those of its calculated ferromagnetic order at 0 K.", "The remaining notes are on the crystal's structure and ground state.", "The magnetic order is undecided, since the lowest states are too close to rank with confidence.", "The gap depends on the order: in r²SCAN and on the same k-points, another state, with opposed spins and no net moment, has a gap that is 0.16 eV wider.", "Without a U, the gap in r²SCAN of a compound with moments on an open d shell can be several times too narrow."]}, "run_times": {"this_property": ["r²SCAN single point, 145 runs (spin-polarised): from 43 s (20 atoms, 256 k-points) to 7.8 min (40 atoms, 128 k-points) on 16 vCPUs, summing to 9.7 h.", "phonopy, phonon spectrum and thermal properties from given force constants (20 atoms): 2 s on 4 vCPUs (AMD EPYC).", "phonopy, phonon density of states from given force constants (20 atoms): 2 s on 4 vCPUs (AMD EPYC).", "phonopy, phonon dispersion from given force constants (20 atoms): 2 s on 4 vCPUs (AMD EPYC).", "Together these used 156 vCPU-hours."]}}